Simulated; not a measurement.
{"formula": "GdIrBN", "space_group": "P4/nmm", "property": "relaxed structure and formation energy", "method": {"name": "r²SCAN", "program": "dft", "known_error": "On compounds other than oxides and halides in our tests, it missed measured formation enthalpies by 0.06 eV per atom and volumes by 1.6% on average. Its competing phases and elements may have used any of our builds. Put on one zero, their energies agreed within 0.13 meV per atom in nine of ten, but about one magnetic run in fifty ended in another state."}, "notes": ["A learned potential took the relaxation's first steps, and DFT finished it. No distortion of lower symmetry was looked for, except any that an order of spins or orbitals brings, so the crystal may be unstable against one.", "The values with spin–orbit coupling rest on a further run, with no atom moved and the spins started along c. All the others leave it out.", "The hull is built from a list of measured and predicted phases of these elements, in the same method. Most of those were relaxed by a learned potential and then loosely by DFT, which in a few left the potential's cell as it was.", "In our tests the cohesive energies of 22 transition metals missed by 0.4 eV per atom on average, and a compound carries its elements' errors in proportion.", "The states at the Fermi level are averaged over about 0.1 eV.", "Our list of phases has no other structure of this formula, so none was compared.", "r²SCAN can choose the wrong magnetic order in a metal."], "caution": "Some of these results are doubtful; see the notes after them.", "values": {"formation_energy_eV_per_atom": -1.253, "energy_above_hull_meV_per_atom": 0, "cohesive_energy_eV_per_atom": 6.78, "band_gap_eV": 0.0, "states_at_fermi_level_per_eV_per_atom": 0.13, "unenhanced_sommerfeld_coefficient_mJ_per_K2_per_mol_of_atoms": 0.31, "density_g_per_cm3": 11.81, "volume_Å3_per_atom": 13.16, "magnetic_order": "antiferromagnetic", "kind_of_order_is_decided_in_this_method": false, "net_moment_μB_per_formula_unit": 0.0, "formation_energy_with_spin_orbit_eV_per_atom": -1.25, "band_gap_with_spin_orbit_eV": 0.0, "states_at_fermi_level_with_spin_orbit_per_eV_per_atom": 0.14, "dimensions_of_bonding": 3, "is_polar": false, "nearest_neighbours_Å": {"B–N": 1.5, "Ir–B": 2.2, "Gd–N": 2.32}, "neighbours": {"Gd": "5 N (1 at 2.32 and 4 at 2.65 Å), 5 B (4 at 2.98 and 1 at 3.67 Å), 4 Ir at 3.14 Å and 8 Gd (4 at 3.61 and 4 at 3.75 Å) [1 more B at 3.82 Å]", "Ir": "4 B at 2.20 Å, 4 Ir at 2.65 Å and 4 Gd at 3.14 Å [IrB₄ tetrahedron, angles 106 to 117°]", "B": "1 N at 1.50 Å and 4 Ir at 2.20 Å", "N": "1 B at 1.50 Å and 5 Gd (1 at 2.32 and 4 at 2.65 Å)"}, "lowest_mixture_of_other_formulas": [{"formula": "GdBN2", "space_group": "R-3c", "share_of_atoms": 0.429, "formation_energy_eV_per_atom": -1.588, "structure_is_from": "the Materials Project"}, {"formula": "Gd2Ir5B4", "space_group": "Fmmm", "share_of_atoms": 0.393, "formation_energy_eV_per_atom": -0.805, "structure_is_from": "OQMD"}, {"formula": "GdIr2", "space_group": "Fd-3m", "share_of_atoms": 0.107, "formation_energy_eV_per_atom": -0.828}, {"formula": "GdN", "space_group": "Fm-3m", "share_of_atoms": 0.071, "formation_energy_eV_per_atom": -1.779, "structure_is_from": "the Materials Project"}], "energy_above_that_mixture_meV_per_atom": -40}, "structure": {"origin_choice": 2, "cell": {"a": 3.75, "c": 7.486}, "sites": [["Gd", "2c", 0.25, 0.25, 0.3365], ["Ir", "2a", 0.75, 0.25, 0], ["B", "2c", 0.25, 0.25, 0.8464], ["N", "2c", 0.25, 0.25, 0.6461]], "relaxed_in": "r²SCAN", "before_relaxation": {"source": "a calculated one from the Open Quantum Materials Database", "space_group": "P4/nmm", "origin_choice": 2, "cell": {"a": 3.759, "c": 7.499}, "sites": [["Gd", "2c", 0.25, 0.25, 0.3367], ["Ir", "2a", 0.75, 0.25, 0], ["B", "2c", 0.25, 0.25, 0.8453], ["N", "2c", 0.25, 0.25, 0.6456]]}}, "notes_on_the_results": {"notes": ["Through its 5 N, Gd shares edges with 8 Gd, and corners with 4 Gd (Gd–N–Gd 174°). That count leaves out Ir and B.", "The formation energy is relative to ferromagnetic hcp Gd, fcc Ir, α-rhombohedral B and N₂ molecules.", "The relaxed crystal is itself among the listed phases, one from OQMD.", "The magnetic order is undecided, since the lowest states are too close to rank with confidence.", "Its electrons could fill whole bands, but these overlap the next by at least 1.09 eV."]}, "run_times": {"relaxation_and_ground_state": ["The learned potential PET-OMat, first guess at the structure, which DFT may not use (8 atoms): 12 s on 4 vCPUs (AMD EPYC).", "r²SCAN single point, 9 runs (spin-polarised): from 4 s (8 atoms, 100 k-points) to 13 s (8 atoms, 968 k-points) on 4 vCPUs (AMD EPYC), summing to 68 s.", "r²SCAN single point, 5 runs (16 atoms, spin-polarised): from 7 s (150 k-points, light settings) to 72 s (484 k-points) on 16 vCPUs (Intel Xeon), summing to 1.9 min.", "r²SCAN relaxation, 2 runs (8 atoms, spin-polarised): 13 s (384 k-points, 6 steps) and 18 s (968 k-points, 5 steps) on 16 vCPUs (Intel Xeon).", "r²SCAN single point with band energies (16 atoms, 484 k-points, bands at 123 k-points, spin-polarised): 37 s on 16 vCPUs (Intel Xeon).", "r²SCAN single point with density of states (16 atoms, 98 k-points, 784-point k-mesh for the density of states, spin-polarised): 19 s on 16 vCPUs (Intel Xeon).", "r²SCAN+SOC single point with density of states (16 atoms, 98 k-points, 784-point k-mesh for the density of states): 52 s on 16 vCPUs (Intel Xeon).", "Together these used 73 vCPU-minutes."]}}